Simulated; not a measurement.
{"formula": "Li4V2(HPO4)3(PO4)", "space_group": "P1", "property": "band gap", "method": {"name": "HSE06, without phonons or spin–orbit coupling", "program": "dft", "known_error": "In our tests on seven magnetic oxides of Ti or V, HSE06's gap was 0.9 to 2.2 eV wider than the measured one."}, "notes": ["The least direct gap is taken within one spin.", "HSE06 can hold up moments and open a false gap in a compound that is really a metal, as many with one d electron or a mixed valence are.", "Coordinates of k are in the reciprocal axes of the conventional cell.", "The remaining notes are on the crystal's structure and ground state.", "r²SCAN+U can choose the wrong magnetic order, or give one to a crystal that really has none."], "caution": "The crystal's structure or ground state is in some doubt; see the notes after the results.", "structure": {"cell": {"a": 4.878, "b": 7.56, "c": 8.187, "alpha": 90.83, "beta": 91.06, "gamma": 103.16}, "sites": [["Li", "1a", 0, 0, 0], ["Li", "1a", 0.215, 0.3095, 0.7447], ["Li", "1a", 0.498, 0.4662, 0.2203], ["Li", "1a", 0.7403, 0.8342, 0.5241], ["V", "1a", 0.1117, 0.1522, 0.371], ["V", "1a", 0.6183, 0.6503, 0.8734], ["H", "1a", 0.0677, 0.6398, 0.4587], ["H", "1a", 0.1607, 0.6488, 0.227], ["H", "1a", 0.578, 0.1359, 0.8584], ["P", "1a", 0.2446, 0.9122, 0.7194], ["P", "1a", 0.49, 0.8957, 0.2055], ["P", "1a", 0.7332, 0.4092, 0.5364], ["P", "1a", 0.989, 0.3856, 0.021], ["O", "1a", 0.0984, 0.3448, 0.1901], ["O", "1a", 0.1334, 0.9612, 0.5554], ["O", "1a", 0.2354, 0.4931, 0.922], ["O", "1a", 0.2605, 1.0003, 0.1858], ["O", "1a", 0.3429, 0.6984, 0.2797], ["O", "1a", 0.3728, 0.0974, 0.8135], ["O", "1a", 0.468, 0.8008, 0.6971], ["O", "1a", 0.5093, 0.3224, 0.4111], ["O", "1a", 0.6097, 0.4503, 0.6974], ["O", "1a", 0.6146, 0.8541, 0.0448], ["O", "1a", 0.7123, 0.9742, 0.3342], ["O", "1a", 0.7744, 0.5064, 0.0477], ["O", "1a", 0.8635, 0.6064, 0.4593], ["O", "1a", 0.8653, 0.2093, 0.9255], ["O", "1a", 0.9701, 0.3102, 0.5539], ["O", "1a", 1.0048, 0.8149, 0.8254]], "relaxed_in": "r²SCAN+U (U = 1 eV on V)", "starting_structure": "a calculated one from the Materials Project"}, "values": {"band_gap_eV": 0.37, "gap_type": "indirect", "valence_top_at": "zone-boundary point k = (0, 0.5, −0.5)", "conduction_bottom_at": "zone-boundary point k = (0.5, 0, −0.5)", "least_direct_gap_eV": 0.41, "least_direct_gap_at": "zone-boundary point k = (0, 0.5, 0)", "sizes_of_the_largest_moments_within_atomic_spheres_μB": {"V": 2.24}}, "ground_state": {"method": "r²SCAN+U", "program": "dft", "energy_above_hull_meV_per_atom": 23, "band_gap_eV": 0.0, "magnetic_order": "ferromagnetic", "kind_of_order_is_decided_in_this_method": false}, "notes_on_the_results": {"notes": ["Both edges belong to the majority spin.", "The remaining notes are on the crystal's structure and ground state.", "The magnetic order is undecided, since the lowest states are too close to rank with confidence.", "The ground state's Fermi level lies about 0.1 eV above a gap of about 0.4 eV, with 1 electron between them for every 29 atoms, and about 0.1 eV below a gap of about 2.4 eV, with 1 hole between them for every 29 atoms. A functional without exact exchange, or a high symmetry, can spread out a carrier that the real crystal traps.", "The crystal comes out as a metal with its U, which suits insulators: a U favours moments, and an order of charges or orbitals that would open a gap can be missed."]}, "run_times": {"this_property": ["HSE06 single point with band energies, 3 runs (29 atoms, 64 k-points, spin-polarised): from 3.2 min (bands at 6 k-points) to 3.7 min (bands at 7 k-points) on 32 vCPUs (Intel Xeon), summing to 10 min.", "PBEsol+U single point, 2 runs (29 atoms, 12 k-points, spin-polarised): 19 to 37 s each on 4 vCPUs (Intel Xeon).", "PBEsol+U search for the lowest filling of the orbitals (29 atoms, 12 k-points, spin-polarised, light settings): 1.9 min on 4 vCPUs (Intel Xeon).", "Together these used 5.8 vCPU-hours."]}}